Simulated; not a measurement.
{"formula": "Sr5Pt4", "space_group": "Pnma", "property": "orbital make-up of the electronic states", "method": {"name": "r²SCAN, with Löwdin's projections of the states", "program": "our DFT code", "known_error": "In our tests on 61 crystals, our DFT code and VASP agreed within 0.05 eV on a centre and 1 point on a share nine times in ten, but another choice of orbitals often changes a share by 10 to 60% of itself, and typically moves a centre by 0.1 eV, or by 0.3 for an early metal's d and 0.7 for a metal's p."}, "notes": ["Our DFT code projects the states on free atoms' orbitals, made orthogonal by Löwdin's method, and our own script averages over energy, so counts and shares are approximate.", "A shell's centre is the mean energy of the middle 80% of its filled states, over all its element's atoms, and its marks are the means around their 10% and 90% points. Its count includes its share of the bonds, so a formally empty shell has one too.", "Energies are from the Fermi level, and states are counted down to −12 eV. A shell may have gaps between its marks, so its centre is a mean and needn't be a level. Weight in a distant band can pull a mark far out, and the centre too.", "Densities of states are of both spins, and are converged to about 5%, except beside narrow peaks and in dips. Those at the Fermi level are averaged over about 0.1 eV, so beside a steep edge they take in its tail.", "The rest of the states lies in shells that aren't named, such as most elements' outer s, or in no orbital, as between the atoms. Most metals' empty p shells aren't projected on, so their neighbours' counts and shares take in part of that weight.", "The empty d shell of Sr is projected on for the shares, and not for the counts.", "The d shell of Sr is wide enough to take in part of the neighbours' states, so its weight at the Fermi level can be too high.", "These states are calculated without spin–orbit coupling, which would split Pt 5d."], "structure": {"cell": {"a": 7.931, "b": 15.611, "c": 8.101}, "sites": [["Sr", "4c", 0.1569, 0.25, 0.0095], ["Sr", "8d", 0.0252, 0.5996, 0.6828], ["Sr", "8d", 0.1803, 0.6203, 0.174], ["Pt", "4c", 0.0294, 0.25, 0.6074], ["Pt", "4c", 0.2691, 0.25, 0.3718], ["Pt", "8d", 0.1494, 0.0431, 0.9763]], "relaxed_in": "r²SCAN", "starting_structure": "a calculated one from the Materials Project"}, "values": {"filled_shells": {"Pt 5d": {"electrons_per_atom": 9.5, "centre_eV": -2.57, "lower_mark_eV": -3.4, "upper_mark_eV": -1.6}}, "states_at_the_fermi_level_per_eV_per_atom": 0.24, "mean_states_per_eV_per_atom_in_ranges_from_the_fermi_level": {"−1.5 to 0 eV": 0.44, "−0.3 to 0 eV": 0.45, "0 to 0.3 eV": 0.3, "0 to 1.5 eV": 0.46}, "shares_at_the_fermi_level_percent": {"Sr 4d": 52, "Pt 5d": 12, "the rest": 36}, "states_at_the_fermi_level_per_eV_per_atom_of_its_element": {"Sr 4d": 0.22, "Pt 5d": 0.064}}, "ground_state": {"method": "r²SCAN", "program": "our DFT code", "energy_above_hull_meV_per_atom": 0, "magnetic_order": "none"}, "notes_on_the_results": {"notes": ["Within 1.5 eV of the Fermi level the density of states, per eV and atom and averaged over about 0.1 eV, is highest (1.18) at −1.30 eV. It stays above half of that from −1.43 to −1.07 eV. Unaveraged, it is under 0.002, as in a gap or a very light band, from about −0.92 to −0.67 eV."]}, "run_times": {"this_property": ["Our DFT code, r²SCAN single point with density of states, 2 runs (36 atoms, 75 k-points, 360-point k-mesh for the density of states): 5.1 to 5.4 min each on 16 vCPUs (AMD EPYC).", "Of these, the runs added for the analysis of the shells (methods run: r²SCAN) used 81 vCPU-minutes.", "Of these, the runs added for the analysis of the Fermi level (methods run: r²SCAN) used 87 vCPU-minutes.", "A calculation may also rest on runs that weren't added for it."]}}